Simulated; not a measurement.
{"formula": "Sr2AuSi3", "space_group": "Fmmm", "property": "relaxed structure and formation energy", "method": {"name": "r²SCAN", "program": "our DFT code", "known_error": "On alloys and other crystals with few anions or none in our tests, it missed measured formation enthalpies by 0.05 eV per atom and volumes by 1.5% on average. Its competing phases and elements may have used one too. Put on one zero, their energies agreed within 0.13 meV per atom in nine of ten, but about one magnetic run in fifty ended in another state."}, "notes": ["A learned potential took the relaxation's first steps, and DFT finished it. No distortion of lower symmetry was looked for, except any that an order of spins or orbitals brings, so the crystal may be unstable against one.", "The values with spin–orbit coupling rest on a further run, with no atom moved. All the others leave it out. In our tests on six compounds, our DFT code and VASP differed by 0.01 eV per atom on average in the coupling's effect on the formation energy.", "The hull is built from a list of measured and predicted phases of these elements, in the same method. Most of those were relaxed by a learned potential and then loosely by DFT, which in a few left the potential's cell as it was.", "In our tests the cohesive energies of 22 transition metals missed by 0.4 eV per atom on average, and a compound carries its elements' errors in proportion.", "The states at the Fermi level are averaged over about 0.1 eV.", "A label such as Sr1 counts that element's sites, in the structure's order.", "The formation energy is relative to fcc Sr (ferromagnetic in r²SCAN, unlike the real metal; the moments lower that metal by about 8 meV per Sr atom), fcc Au and diamond Si."], "structure": {"cell": {"a": 8.367, "b": 9.34, "c": 14.479}, "sites": [["Sr", "8f", 0.25, 0.25, 0.25], ["Sr", "8h", 0, 0.2482, 0], ["Au", "8i", 0, 0, 0.3337], ["Si", "8i", 0, 0, 0.1634], ["Si", "16n", 0.2456, 0, 0.0816]], "relaxed_in": "r²SCAN", "before_relaxation": {"source": "a calculated one, made by putting other elements into a structure from the Materials Project or the Crystallography Open Database and relaxing it with the learned potential PET-OMat", "space_group": "Fmmm", "cell": {"a": 8.406, "b": 9.381, "c": 14.554}, "sites": [["Sr", "8f", 0.25, 0.25, 0.25], ["Sr", "8h", 0, 0.2462, 0], ["Au", "8i", 0, 0, 0.3334], ["Si", "8i", 0, 0, 0.1631], ["Si", "16n", 0.2457, 0, 0.0816]]}}, "values": {"formation_energy_eV_per_atom": -0.692, "energy_above_hull_meV_per_atom": 0, "cohesive_energy_eV_per_atom": 4.19, "band_gap_eV": 0.0, "states_at_fermi_level_per_eV_per_atom": 0.11, "unenhanced_sommerfeld_coefficient_mJ_per_K2_per_mol_of_atoms": 0.27, "density_g_per_cm3": 5.36, "volume_Å3_per_atom": 23.57, "magnetic_order": "none", "formation_energy_with_spin_orbit_eV_per_atom": -0.705, "band_gap_with_spin_orbit_eV": 0.0, "states_at_fermi_level_with_spin_orbit_per_eV_per_atom": 0.12, "dimensions_of_bonding": 3, "is_polar": false, "nearest_neighbours_Å": {"Si–Si": 2.36, "Au–Si": 2.46, "Sr–Si": 3.31, "Sr–Au": 3.36}, "neighbours": {"Sr1": "4 Au at 3.36 Å and 8 Si at 3.38 Å", "Sr2": "10 Si (2 at 3.31, 4 at 3.32 and 4 at 3.39 Å) and 2 Au at 3.37 Å", "Au": "3 Si (2 at 2.46 and 1 at 2.47 Å) and 6 Sr (4 at 3.36 and 2 at 3.37 Å)", "Si1": "2 Si at 2.37 Å, 1 Au at 2.47 Å and 6 Sr (2 at 3.31 and 4 at 3.38 Å)", "Si2": "2 Si at 2.36 and 2.37 Å, 1 Au at 2.46 Å and 6 Sr (2 at 3.32, 2 at 3.38 and 2 at 3.39 Å)"}, "lowest_mixture_of_other_formulas": [{"formula": "Sr3Au2Si4", "space_group": "C2/m", "share_of_atoms": 0.75, "formation_energy_eV_per_atom": -0.676, "structure_is_from": "Alexandria"}, {"formula": "SrSi2", "space_group": "P4_132", "share_of_atoms": 0.25, "formation_energy_eV_per_atom": -0.424, "structure_is_from": "the Materials Project"}], "energy_above_that_mixture_meV_per_atom": -79}, "notes_on_the_results": {"notes": ["Another structure of this formula, one built by analogy with a form of Ba₂AuSi₃, in space group P-6m2, lies 161 meV per atom above the crystal.", "The relaxed crystal is itself among the listed phases, one from OQMD.", "No moments survive from a start with parallel spins.", "Its electrons could fill whole bands, but these overlap the next by at least 0.99 eV."]}, "run_times": {"relaxation_and_ground_state": ["Our DFT code, r²SCAN single point, 3 runs (12 atoms): from 12 s (128 k-points, light settings) to 30 s (128 k-points, spin-polarised, light settings) on 4 vCPUs (AMD EPYC), summing to 56 s.", "Our DFT code, r²SCAN single point (12 atoms, 360 k-points): 9 s on 16 vCPUs (AMD EPYC).", "Our DFT code, r²SCAN relaxation (12 atoms, 147 k-points, 5 steps): 8 s on 16 vCPUs (AMD EPYC).", "Our DFT code, r²SCAN single point with band energies (12 atoms, 189 k-points, bands at 136 k-points): 12 s on 16 vCPUs (AMD EPYC).", "Our DFT code, r²SCAN single point with density of states (12 atoms, 75 k-points, 600-point k-mesh for the density of states): 9 s on 16 vCPUs (AMD EPYC).", "Our DFT code, r²SCAN+SOC single point with density of states (12 atoms, 75 k-points, 600-point k-mesh for the density of states): 26 s on 16 vCPUs (AMD EPYC).", "Together these used 21 vCPU-minutes."]}}